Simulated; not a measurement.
{"formula": "TlPu2Cl6", "space_group": "C2/m", "property": "Bader charges", "method": {"name": "r²SCAN+U (U = 1 eV on Pu), with Bader's analysis of the density", "program": "our DFT code", "known_error": "In our tests on over 100 crystals, our DFT code's and VASP's mean charges of an element differed by 0.01 e in the median, and by about 0.3 e at most, in perchlorates, where our DFT code's match a calculation with all the electrons."}, "notes": ["A Bader charge is not an oxidation state: in a salt it's usually smaller, and in an alloy it also counts how the atoms share the space.", "Our own script averages the atoms' charges, and gives any maximum of the density on a bond between two like atoms of a non-metal or metalloid to those atoms.", "The values leave out spin–orbit coupling.", "The remaining notes are on the crystal's structure and ground state.", "An order of f orbitals can distort a crystal far more here than it really does.", "The ground state's two gaps alone don't show whether spin–orbit coupling has inverted the bands.", "r²SCAN+U can choose the wrong magnetic order, or give one to a crystal that really has none."], "caution": "The crystal's structure or ground state is in some doubt; see the notes after the results.", "values": {"mean_charges_e": {"Tl": 0.8, "Pu": 1.84, "Cl": -0.75}, "mean_basin_volumes_Å3": {"Tl": 34.6, "Pu": 22.5, "Cl": 36.4}}, "structure": {"cell": {"a": 7.491, "b": 12.595, "c": 6.607, "beta": 90.45}, "sites": [["Tl", "2a", 0, 0, 0], ["Pu", "4h", 0, 0.3329, 0.5], ["Cl", "4i", 0.3549, 0, 0.7239], ["Cl", "8j", 0.1886, 0.1858, 0.2631]], "relaxed_in": "r²SCAN+U (U = 1 eV on Pu)", "starting_structure": "a calculated one from the Alexandria database"}, "ground_state": {"method": "r²SCAN+U", "program": "our DFT code", "energy_above_hull_meV_per_atom": 57, "magnetic_order": "ferromagnetic", "kind_of_order_is_decided_in_this_method": false}, "notes_on_the_results": {"notes": ["The basins leave out 4% of the cell, where the density is under 0.001 electrons per bohr³.", "The remaining notes are on the crystal's structure and ground state.", "The crystal's relaxation began in space group P-31m with 9 atoms in the primitive cell, and didn't keep that symmetry.", "The ground state's moments on plutonium are the spins alone, without the orbital moments that spin–orbit coupling brings. The real moments on plutonium, and their order, may be quite different, or they may vanish.", "The magnetic order is undecided, since the lowest states are too close to rank with confidence."]}, "run_times": {"this_property": ["Our DFT code, r²SCAN+U single point with Bader charges (9 atoms, 120 k-points, spin-polarised): 43 s on 16 vCPUs (AMD EPYC)."]}}